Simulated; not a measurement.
{"formula": "FeGe(OH)6", "space_group": "P-1", "property": "the elastic constants, and the bulk, shear and Young's moduli", "method": {"name": "small strains, starting from the crystal as relaxed in optB86b-vdW", "program": "VASP 6.6.1", "run_in": "optB86b-vdW", "as_run": ["VASP strained the relaxed crystal, in optB86b-vdW."], "in_general": "The cell is strained slightly along each independent direction, its atoms are relaxed, and the elastic constants are read from the stresses, in the ground state's own method and magnetic order. The moduli are Hill's means for a dense polycrystal at 0 K. They say how a perfect crystal gives at first, and nothing of when it yields or breaks. Our DFT code, VASP or ABINIT gives the forces and stresses, and our own scripts fit the constants to them. Outside our DFT code they also relax the atoms, and they correct VASP's stress for its cutoff.", "caveats": ["The real crystal is in P4₂/n, with its H disordered. This is an ordered model of it."]}, "notes": ["VASP strained the relaxed crystal, in optB86b-vdW."], "structure": {"cell": {"a": 7.432, "b": 7.523, "c": 7.543, "alpha": 90.1, "beta": 90.28, "gamma": 90.27}, "sites": [["Fe", "1a", 0, 0, 0], ["Fe", "1e", 0.5, 0.5, 0], ["Fe", "1f", 0.5, 0, 0.5], ["Fe", "1g", 0, 0.5, 0.5], ["Ge", "1b", 0, 0, 0.5], ["Ge", "1c", 0, 0.5, 0], ["Ge", "1d", 0.5, 0, 0], ["Ge", "1h", 0.5, 0.5, 0.5], ["O", "2i", 0.0593, 0.4255, 0.7658], ["O", "2i", 0.0747, 0.0759, 0.7317], ["O", "2i", 0.0861, 0.736, 0.9379], ["O", "2i", 0.0883, 0.7649, 0.554], ["O", "2i", 0.2344, 0.0671, 0.4171], ["O", "2i", 0.2375, 0.4332, 0.0773], ["O", "2i", 0.263, 0.082, 0.0616], ["O", "2i", 0.2649, 0.4209, 0.4281], ["O", "2i", 0.4115, 0.5551, 0.7344], ["O", "2i", 0.416, 0.9411, 0.7634], ["O", "2i", 0.4279, 0.7671, 0.0739], ["O", "2i", 0.4368, 0.7353, 0.4287], ["H", "2i", 0.0669, 0.2914, 0.758], ["H", "2i", 0.0964, 0.7395, 0.8064], ["H", "2i", 0.2021, 0.0345, 0.7418], ["H", "2i", 0.2143, 0.7609, 0.5088], ["H", "2i", 0.2395, 0.0599, 0.2843], ["H", "2i", 0.2412, 0.4378, 0.211], ["H", "2i", 0.2593, 0.2164, 0.0582], ["H", "2i", 0.2604, 0.2878, 0.4359], ["H", "2i", 0.2859, 0.5085, 0.737], ["H", "2i", 0.2984, 0.757, 0.0356], ["H", "2i", 0.4031, 0.8094, 0.7597], ["H", "2i", 0.4324, 0.7393, 0.2961]], "relaxed_in": "optB86b-vdW", "starting_structure": "one from the Crystallography Open Database (Ross et al., American Mineralogist, 1988), to which we added H by geometry"}, "values": {"bulk_modulus_in_GPa": null, "shear_modulus_in_GPa": null, "Young's_modulus_in_GPa": null}, "notes_on_the_results": {"notes": ["Stiffness: no result. A strained cell's calculation didn't finish."]}, "run_times": {"this_calculation": ["VASP, optB86b-vdW single point (56 atoms, 4×4×4 k-mesh, spin-polarised): 43 min on 32 vCPUs (AMD EPYC).", "The learned potential PET-OMat, finite-difference Hessian to precondition DFT's relaxation (56 atoms): 40 s on 4 vCPUs (AMD EPYC).", "VASP, optB86b-vdW relaxation in a fixed cell for the elastic constants, unfinished (56 atoms, 6×6×6 k-mesh, spin-polarised): 5.0 h on 32 vCPUs (AMD EPYC).", "Together these used 183 vCPU-hours."]}}